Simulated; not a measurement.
{"formula": "Tl2(C2H2O4)(C2O4)", "space_group": "P2_1/c", "property": "orbital make-up of the electronic states", "method": {"name": "r²SCAN+rVV10, with Löwdin's projections of the states", "program": "our DFT code", "known_error": "In our tests on 61 crystals, our DFT code and VASP agreed within 0.05 eV on a centre and 1 point on a share nine times in ten, but another choice of orbitals often changes a share by 10 to 60% of itself, and typically moves a centre by 0.1 eV, or by 0.3 for an early metal's d and 0.7 for a metal's p."}, "notes": ["Our DFT code projects the states on free atoms' orbitals, made orthogonal by Löwdin's method, and our own script averages over energy, so counts and shares are approximate.", "A shell's centre is the mean energy of the middle 80% of its filled states, over all its element's atoms, and its marks are the means around their 10% and 90% points. Its count includes its share of the bonds, so a formally empty shell has one too.", "Energies are from the valence-band top, and states are counted down to −12 eV, or −17 for Tl 6s. A shell may have gaps between its marks, so its centre is a mean and needn't be a level. Weight in a distant band can pull a mark far out, and the centre too.", "The shares of the highest filled and the lowest empty state are means over any states that are degenerate with them. Those within 0.3 eV can differ, since a flatter band nearby can outweigh that state.", "The rest of the states lies in shells that aren't named, such as most elements' outer s, or in no orbital, as between the atoms.", "These states are calculated without spin–orbit coupling, which would split Tl 6p.", "The remaining notes are on the crystal's structure and ground state.", "The gap in r²SCAN+rVV10 is typically 20 to 30% too narrow, by our tests."], "caution": "Some of these results are doubtful; see the notes after them.", "values": {"filled_shells": {"Tl 6s": {"electrons_per_atom": 1.9, "centre_eV": -2.4, "lower_mark_eV": -5.3, "upper_mark_eV": -0.4}, "Tl 6p": {"electrons_per_atom": 0.5, "centre_eV": -3.87, "lower_mark_eV": -7.3, "upper_mark_eV": -0.7}, "H 1s": {"electrons_per_atom": 0.4, "centre_eV": -9.32, "lower_mark_eV": -11.5, "upper_mark_eV": -3.7}, "C 2p": {"electrons_per_atom": 1.9, "centre_eV": -6.87, "lower_mark_eV": -11.2, "upper_mark_eV": -3.0}, "O 2p": {"electrons_per_atom": 4.7, "centre_eV": -3.8, "lower_mark_eV": -8.3, "upper_mark_eV": -0.7}}, "shares_within_0.3_eV_of_the_valence_band_top_percent": {"O 2p": 70, "Tl 6s": 16, "C 2p": 5, "Tl 6p": 3, "the rest": 5}, "shares_within_0.3_eV_of_the_conduction_band_bottom_percent": {"C 2p": 46, "O 2p": 43, "Tl 6p": 7, "the rest": 3}, "shares_of_the_highest_filled_state_percent": {"O 2p": 66, "Tl 6s": 22, "C 2p": 4, "Tl 6p": 2, "the rest": 4}, "shares_of_the_lowest_empty_state_percent": {"C 2p": 47, "O 2p": 39, "Tl 6p": 10, "the rest": 3}}, "structure": {"cell": {"a": 10.292, "b": 6.253, "c": 6.119, "beta": 94.35}, "sites": [["Tl", "4e", 0.1979, 0.0443, 0.4504], ["H", "4e", 0.2989, 0.571, 0.4359], ["C", "4e", 0.0567, 0.5493, 0.4406], ["C", "4e", 0.4907, 0.5881, 0.4114], ["O", "4e", 0.0306, 0.6816, 0.2915], ["O", "4e", 0.1697, 0.0157, 0.0063], ["O", "4e", 0.371, 0.65, 0.3614], ["O", "4e", 0.4173, 0.164, 0.1749]], "relaxed_in": "r²SCAN+rVV10", "starting_structure": "a calculated one from the Materials Project"}, "ground_state": {"method": "r²SCAN+rVV10", "program": "our DFT code", "energy_above_hull_meV_per_atom": 81, "magnetic_order": "none"}, "notes_on_the_results": {"notes": ["What a shell has below the lowest energy that is counted, as in the 2s bands of N, O and F, is left out, so its count can be short. That limit may run through a band here, so the marks and centres of H 1s and C 2p may depend on it."]}, "run_times": {"this_property": ["Our DFT code, r²SCAN+rVV10 single point with density of states (32 atoms, 48 k-points, 486-point k-mesh for the density of states): 57 s on 16 vCPUs (AMD EPYC)."]}}